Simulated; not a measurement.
{"formula": "La(SH)2Br", "space_group": "P2_1/m", "property": "elastic stiffness", "method": {"name": "r²SCAN, from the stresses under strains of about 1% with the atoms relaxed, at 0 K", "program": "dft", "known_error": "In our tests of r²SCAN on semiconductors and insulators without moments, the bulk modulus was typically 6% from the measured one (167 crystals), and the shear modulus 4%, mostly too high (57)."}, "notes": ["The constants are the independent ones, in Voigt's notation, with x along a and y in the plane of a and b.", "The first three moduli are a polycrystal's, as Hill's means of Reuss's and Voigt's bounds, and they give the sound speeds and the Debye temperature. The hydrostatic bulk modulus is a single crystal's, in the limit of zero pressure. The minimum conductivity is Cahill's estimate of what vibrations alone would carry in the same solid fully disordered, at high temperature, and isn't the crystal's.", "An elastically stable crystal can still have unstable vibrations.", "The remaining notes are on the crystal's structure and ground state.", "The gap in r²SCAN is typically 20 to 30% too narrow, by our tests."], "structure": {"cell": {"a": 7.821, "b": 4.517, "c": 7.996, "beta": 118.52}, "sites": [["La", "2e", 0.1668, 0.25, 0.3322], ["H", "2e", 0.2611, 0.25, 0.8428], ["H", "2e", 0.6192, 0.25, 0.259], ["S", "2e", 0.0959, 0.25, 0.6761], ["S", "2e", 0.5934, 0.25, 0.4131], ["Br", "2e", 0.7873, 0.25, 0.9225]], "relaxed_in": "r²SCAN", "starting_structure": "a calculated one, made by putting other elements into a structure from the Materials Project or the Crystallography Open Database and relaxing it with the learned potential PET-OMat"}, "values": {"bulk_modulus_GPa": 30.6, "shear_modulus_GPa": 15.8, "young_modulus_GPa": 40.4, "poisson_ratio": 0.28, "elastically_stable": true, "elastic_constants_GPa": {"C11": 40.1, "C12": 28.7, "C13": 13.8, "C22": 61.7, "C23": 28.8, "C33": 48.0, "C44": 23.2, "C55": 12.9, "C66": 22.0, "C15": 0.1, "C25": 1.8, "C35": -1.1, "C46": 1.4}, "density_g_per_cm3": 3.81, "hydrostatic_bulk_modulus_GPa": 28.7, "bulk_modulus_bounds_GPa": [28.7, 32.5], "shear_modulus_bounds_GPa": [14.7, 16.9], "universal_anisotropy_index": 0.85, "bulk_over_shear_modulus": 1.94, "young_moduli_along_x_y_z_GPa": [26.7, 32.5, 34.3], "linear_compressibilities_along_x_y_z_per_TPa": [19.8, -0.16, 15.3], "longitudinal_sound_speed_km_per_s": 3.68, "transverse_sound_speed_km_per_s": 2.04, "mean_sound_speed_km_per_s": 2.27, "debye_temperature_K": 246, "minimum_lattice_thermal_conductivity_W_per_m_K": 0.57}, "ground_state": {"method": "r²SCAN", "program": "dft", "energy_above_hull_meV_per_atom": 0, "magnetic_order": "none"}, "run_times": {"this_property": ["r²SCAN relaxation in a fixed cell for the elastic constants, 9 runs (12 atoms, 80 k-points): from 9 s to 20 s (both of those: 5 steps) on 16 vCPUs, summing to 1.9 min."]}}